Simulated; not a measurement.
{"formula": "CoZn3", "space_group": "I4/mmm", "property": "plasma frequency and Fermi velocity", "method": {"name": "r²SCAN", "program": "The DFT code and BoltzTraP2 26.3.1", "known_error": "In our tests on 28 metals, its plasma frequencies missed the measured ones by 13% in the median and were mostly too high, most of all in the magnets Fe and FeSn, at 1.7 and 2.6 times the measured."}, "notes": ["BoltzTraP2 interpolated the bands from 475 irreducible k-points. The sums over the Fermi surface are at 300 K, without spin–orbit coupling, averaged over magnetic domains. The plasma frequency is Drude's, unscreened. All electrons are taken to have one mean free path λ, which isn't calculated. Correlations that make electrons heavier are left out.", "These are the figures of the magnetic order that is given, and can change much with that order.", "The remaining notes are on the crystal's structure and ground state.", "r²SCAN puts the magnetic metals Cr, Fe and Co too low in energy beside many of their compounds, so one that has been made can seem unstable, most of all where that element is among its competing phases.", "r²SCAN can give a metal moments that are too large, or that the real one lacks, and can choose the wrong order."], "caution": "The crystal's structure or ground state is in some doubt; see the notes after the results.", "structure": {"cell": {"a": 3.742, "c": 14.452}, "sites": [["Co", "4e", 0, 0, 0.1188], ["Zn", "4c", 0, 0.5, 0], ["Zn", "4d", 0, 0.5, 0.25], ["Zn", "4e", 0, 0, 0.3721]], "relaxed_in": "r²SCAN", "starting_structure": "a calculated one from the Alexandria database"}, "values": {"plasma_frequency_eV": 1.73, "rms_fermi_velocity_1e5_m_per_s": 3.38, "resistivity_times_mean_free_path_1e-16_ohm_m2": 61.1, "lowest_plasma_frequency_eV": 1.62, "highest_plasma_frequency_eV": 1.94, "resistivity_times_mean_free_path_along_best_axis_1e-16_ohm_m2": 50.6, "resistivity_times_mean_free_path_along_worst_axis_1e-16_ohm_m2": 68.2}, "ground_state": {"method": "r²SCAN", "program": "dft", "energy_above_hull_meV_per_atom": 39, "magnetic_order": "antiferromagnetic", "kind_of_order_is_decided_in_this_method": false}, "notes_on_the_results": {"notes": ["The plasma frequency is 1.62 eV in the ab plane and 1.94 along c, with a root mean square of 1.73. On their own k-mesh, these sums have 0.13 states per eV and atom at the Fermi level.", "The resistivity times λ is 68.2 × 10⁻¹⁶ Ω m² in the ab plane and 50.6 along c, with a harmonic mean of 61.1.", "The remaining notes are on the crystal's structure and ground state.", "Another structure of this formula, one from the Materials Project in space group I4/mmm too but with its atoms arranged differently, lies 5 meV per atom below the crystal.", "The magnetic order is undecided, since the lowest states are too close to rank with confidence."]}, "run_times": {"this_property": ["r²SCAN single point with band energies, 5 runs (16 atoms, 512 k-points, spin-polarised): from 33 s (bands at 80 k-points) to 3.5 min (bands at 320 k-points) on 16 vCPUs, summing to 7.5 min.", "BoltzTraP2, band interpolation and Boltzmann transport, 3 runs (16 atoms, 14 bands): from 5 s (80 irreducible k-points) to 8 s (475 irreducible k-points) on 4 vCPUs (AMD EPYC), summing to 20 s.", "Together these used 2.0 vCPU-hours."]}}